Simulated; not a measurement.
{"formula": "Ag4CoF7", "space_group": "P-1", "property": "band gap and magnetic moments under pressure", "method": {"name": "r²SCAN+U (U = 2.3 eV on Co), from cells of slightly less and more volume with the shape and atoms relaxed, at 0 K", "program": "dft", "known_error": "In our tests of r²SCAN on nine mostly stiff crystals without moments, the gap's dE/d ln V was on average 1.0 eV from the measured one and its dE/dP 7 meV per GPa, though a soft crystal's error per GPa can be many times that, and those tests say nothing of a magnet's slopes."}, "notes": ["The remaining notes are on the crystal's structure and ground state.", "In our tests on five chlorides and bromides, the gap in r²SCAN with a U was up to 1.5 eV too narrow. We have tested no fluoride, whose gap may be several eV too narrow.", "r²SCAN+U can choose the wrong magnetic order, or give one to a crystal that really has none."], "values": {"gap_slope_with_pressure_meV_per_GPa": -99.0, "gap_slope_with_log_volume_eV": 4.13, "least_direct_gap_slope_with_log_volume_eV": 4.04, "log_moment_slope_with_log_volume": 0.14, "hydrostatic_bulk_modulus_GPa": 41.7}, "structure": {"cell": {"a": 3.981, "b": 5.311, "c": 8.082, "alpha": 79.2, "beta": 81.53, "gamma": 89.22}, "sites": [["Ag", "2i", 0.2518, 0.811, 0.3981], ["Ag", "2i", 0.4609, 0.4211, 0.184], ["Co", "1a", 0, 0, 0], ["F", "1d", 0.5, 0, 0], ["F", "2i", 0.0294, 0.3376, 0.8629], ["F", "2i", 0.06, 0.8749, 0.7966], ["F", "2i", 0.2948, 0.2732, 0.4725]], "relaxed_in": "r²SCAN+U (U = 2.3 eV on Co)", "starting_structure": "a calculated one from the Alexandria database"}, "ground_state": {"method": "r²SCAN+U", "program": "dft", "energy_above_hull_meV_per_atom": 35, "band_gap_eV": 0.35, "magnetic_order": "antiferromagnetic"}, "notes_on_the_results": {"notes": ["With 1% less and more volume (steps of 0.01 in ln V), and the shape and atoms relaxed, in the same magnetic order, the pressure changes by +0.42 and −0.41 GPa, which is a bulk modulus of 41.7 GPa. Each 1% of volume changes a by 0.03%, b by 0.37% and c by 0.56%, and the angles too.", "The r²SCAN+U gap changes by −42 meV when squeezed and by +40 meV when stretched, so dE/d ln V is 4.13 eV and dE/dP is −99.0 meV per GPa.", "The least direct gap changes by −41 meV when squeezed and by +39 meV when stretched, so its dE/d ln V is 4.04 eV and its dE/dP is −96.9 meV per GPa.", "The integral of the spin density's size, which is 0.32 μB per atom, changes by −0.16% when squeezed and by +0.12% when stretched, so d ln m/d ln V is 0.14.", "The remaining notes are on the crystal's structure and ground state.", "The crystal's relaxation began in space group C2/m with 12 atoms in the primitive cell, and didn't keep that symmetry."]}, "run_times": {"this_property": ["r²SCAN+U relaxation in a fixed cell, 11 runs (24 atoms, 128 k-points, spin-polarised): from 46 s (1 step) to 4.6 min (5 steps) on 16 vCPUs, summing to 19 min.", "r²SCAN+U single point with band energies, 3 runs (24 atoms, 128 k-points, bands at 76 k-points, spin-polarised): 46 s to 1.7 min each on 16 vCPUs, summing to 3.4 min.", "Together these used 5.9 vCPU-hours."]}}